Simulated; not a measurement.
{"material": "amorphous SiO₂/largely crystalline HfO₂ with an oxide layer of 50% Lu and 50% Pa", "family": "dipole layers between amorphous silica and largely crystalline hafnia", "design": {"dopant": "Lu", "codopant": "Pa", "share": 50}, "added_cations_1e14_per_cm2": {"Lu": 3.63, "Pa": 3.63}, "method": "Learned potentials made this structure. NEP89 quenched the two films, and PET-MAD relaxed them, and then, with every mass set to 25 u, melted the middle of the stack at 5000 K, held it at 3200 K for 4.5 ps, cooled it to 1400 K in 9 ps and then to 100 K, and relaxed it. r²SCAN at 500 eV (PAW, Γ point, dipole correction) then relaxed it for up to 12 steps, towards 0.12 eV/Å. Atoms tagged 0 stayed where the potentials put them, and those tagged 2 moved as one body. The undoped stacks' and crystalline oxides' values were calculated beforehand in the DFT code, with the same PAW files. A threshold shift is the vacuum step of a blank, which is the same stack with a layer of HfO₂, less this stack's.", "check_against_measurements": "This method missed its check: for six elements, differences between mean shifts were 0.32 V off, where 0.25 was allowed and predicting no change gives 0.44. That supports a large change's direction, and not its size. The other quantities are unchecked. No measured shift was compared for Lu. No measured shift was compared for Pa.", "limits": "There is no silicon channel, gate metal or fixed charge, and the layer was put at the interface by hand. The potentials have no explicit long-range electrostatics. PET-MAD's energies favour large dipoles more than r²SCAN's do, so it probably exaggerates differences between layers. The slab's free faces can set its gap. The melt's height is fixed by an assumed volume for each oxide, which the added thickness mostly repeats.", "note": "This is one small glass. Its step scatters from glass to glass by 0.6 to 1.2 V, depending on the layer, so only the mean of many is a prediction. A state's shares are as the DFT code divides it among the atoms, and another division would give other shares.", "zero_of_the_shifts": "The blank only adds HfO₂ to HfO₂, which should shift nothing, yet its vacuum step lies 0.26 ± 0.05 V from that of the stack with no layer, for an unknown cause. So the zero of these shifts is unsure by about that much, and those from the blank were mostly more negative than the measured ones.", "threshold_shift_of_all_cells_V": {"mean": 0.011, "standard_error": 0.061, "cells": 128, "mean_from_the_stack_with_no_layer": 0.276}, "r2SCAN": {"vacuum_step_hafnia_less_silica_eV": -0.821, "slab_gap_eV": 3.052, "highest_filled_state_shares": {"Si": 0.0, "O": 0.95, "Hf": 0.04, "Pa": 0.0, "Lu": 0.0}, "lowest_empty_state_shares": {"Si": 0.0, "O": 0.11, "Hf": 0.02, "Pa": 0.87, "Lu": 0.0}, "threshold_shift_V": -0.583, "largest_force_left_eV_per_angstrom": 0.214, "dopants": {"Lu": {"effective_coordination_number": 5.74, "oxygen_bond_angstrom": 2.247, "share_of_its_oxygens_on_Si": 0.5, "share_of_its_oxygens_on_Hf": 0.5}, "Pa": {"effective_coordination_number": 5.24, "oxygen_bond_angstrom": 2.172, "share_of_its_oxygens_on_Si": 0.05, "share_of_its_oxygens_on_Hf": 0.82}}, "Si_O_Si_bridges": 43, "oxygens_on_one_Si": 10, "O_O_bonds": 0}, "structure_from_the_learned_potentials": {"cell_angstrom": [10.5, 10.5, 29.0], "elements": "Si O Si O O Si Si O Si O O O O Si O Si O O O O Si O Si O O Si Si Si O O O O Si O O Si O O O Si O O O Si O Si O O O O O O O Si Si O O O O O O O Si Si Si O Si O O Si O O O Hf O O O Hf Hf O Hf O O O O O O O O O O Hf O O O Hf O O O Hf O O O O O Hf O O O Hf O Hf O Hf Hf O Hf O O O O O Hf Hf O Hf Hf O O O Hf O Hf Hf O O Hf O O O Hf O Hf Hf O Pa O O O O Lu Lu O Pa Lu Pa O O O O O Pa O O O O O Lu", "tags": "000011000110111111111010000111101010110101001101010011001110000000001100122111212212122122211111112122112221221221221211122211112212211221222111111111111111111111111111", "positions_angstrom": [[4.75, 7.036, 8.477], [2.42, 5.132, 5.731], [0.911, 1.338, 5.996], [9.968, 1.146, 5.227], [6.912, 2.95, 11.708], [7.234, 5.584, 9.105], [4.015, 5.354, 6.108], [6.361, 6.863, 8.687], [9.177, 10.267, 5.66], [10.125, 7.475, 9.525], [8.078, 5.719, 18.723], [8.077, 5.046, 7.829], [2.247, 3.71, 12.893], [4.191, 0.686, 10.824], [6.159, 4.591, 9.864], [2.365, 7.63, 13.713], [2.513, 4.345, 10.297], [6.578, 5.497, 12.45], [2.505, 7.654, 12.048], [1.89, 8.793, 9.567], [1.553, 4.845, 9.108], [4.184, 5.686, 7.717], [3.0, 8.365, 10.691], [8.884, 2.545, 7.941], [4.571, 6.675, 5.32], [6.017, 2.934, 6.083], [1.333, 4.062, 6.324], [6.984, 1.414, 11.202], [1.62, 8.942, 14.307], [5.349, 4.46, 17.524], [3.584, 9.778, 11.235], [9.097, 10.41, 7.3], [9.831, 6.103, 10.391], [2.568, 8.235, 5.339], [3.212, 1.93, 11.123], [8.727, 3.839, 6.968], [0.577, 0.104, 11.893], [7.034, 1.248, 9.596], [7.56, 3.459, 5.879], [7.225, 5.163, 13.932], [10.188, 4.301, 6.331], [5.592, 0.725, 11.712], [1.618, 2.688, 5.49], [0.97, 7.788, 8.692], [1.829, 6.388, 8.705], [9.918, 1.086, 11.381], [4.386, 8.223, 7.416], [10.176, 2.451, 12.231], [6.209, 0.022, 7.335], [9.817, 0.956, 9.772], [0.701, 8.116, 7.158], [10.209, 9.089, 5.139], [0.004, 4.822, 9.575], [3.063, 3.485, 11.525], [6.171, 10.5, 5.705], [0.667, 1.459, 7.595], [8.237, 5.94, 10.292], [4.524, 4.12, 11.949], [4.128, 7.448, 9.928], [5.818, 1.536, 5.244], [7.659, 10.104, 5.13], [1.819, 3.884, 7.846], [4.148, 8.184, 5.794], [5.887, 1.155, 8.445], [1.2, 8.951, 5.853], [4.926, 4.071, 5.691], [9.696, 1.158, 8.185], [5.078, 9.391, 5.204], [10.328, 6.046, 11.88], [6.08, 4.332, 11.457], [1.77, 10.483, 5.865], [5.759, 2.565, 7.654], [1.771, 0.708, 15.884], [4.279, 2.386, 23.446], [0.279, 9.39, 21.858], [6.351, 6.889, 17.282], [3.928, 9.757, 16.363], [5.79, 9.431, 19.582], [6.945, 7.636, 22.343], [0.128, 2.909, 14.852], [4.282, 5.884, 23.445], [3.136, 0.636, 23.868], [9.779, 7.625, 19.669], [5.578, 7.634, 23.816], [1.425, 9.254, 18.003], [0.281, 5.888, 21.858], [5.53, 9.388, 21.86], [9.43, 3.084, 18.859], [0.326, 4.136, 23.813], [8.055, 2.386, 22.054], [8.058, 5.886, 22.053], [4.898, 7.916, 16.333], [1.824, 7.921, 20.284], [9.6, 0.485, 19.753], [1.613, 0.554, 20.199], [10.05, 3.061, 16.786], [2.936, 4.048, 15.817], [7.12, 9.729, 18.15], [8.386, 4.136, 23.866], [8.328, 6.529, 16.726], [5.527, 2.387, 21.859], [3.138, 7.637, 23.867], [3.34, 6.672, 16.762], [6.13, 9.067, 15.102], [0.276, 2.385, 21.855], [9.531, 2.385, 23.442], [3.135, 4.137, 23.87], [9.827, 5.069, 16.929], [5.577, 4.135, 23.815], [9.534, 9.385, 23.446], [6.612, 2.166, 18.081], [9.53, 5.885, 23.443], [0.329, 0.637, 23.815], [5.429, 2.305, 19.719], [1.694, 4.136, 22.342], [2.808, 9.387, 22.056], [6.14, 3.056, 16.261], [5.53, 5.886, 21.858], [4.543, 0.769, 9.25], [6.761, 0.735, 20.248], [6.386, 4.094, 20.168], [8.388, 0.638, 23.87], [4.281, 9.386, 23.444], [6.944, 0.636, 22.344], [6.556, 7.612, 20.199], [0.335, 9.36, 19.796], [6.03, 5.887, 19.251], [9.368, 8.099, 16.714], [2.805, 2.387, 22.057], [2.808, 5.885, 22.056], [3.11, 0.988, 17.55], [5.578, 0.638, 23.817], [1.694, 0.635, 22.341], [2.642, 7.64, 18.524], [1.338, 6.061, 18.311], [8.056, 9.386, 22.062], [1.696, 7.636, 22.342], [3.923, 5.877, 19.279], [8.387, 7.633, 23.869], [0.328, 7.637, 23.814], [6.944, 4.136, 22.342], [4.415, 0.408, 19.067], [8.129, 0.866, 18.439], [0.508, 2.215, 19.74], [5.895, 4.469, 14.692], [1.334, 0.85, 13.815], [8.312, 0.78, 11.891], [7.721, 6.384, 14.828], [3.457, 1.074, 13.642], [3.665, 2.738, 18.848], [0.096, 9.658, 16.182], [3.647, 5.071, 14.169], [1.724, 6.147, 14.033], [5.006, 0.158, 14.66], [0.238, 4.61, 13.314], [3.132, 4.602, 17.758], [4.5, 1.775, 16.329], [8.135, 3.045, 16.071], [9.515, 0.899, 17.011], [6.539, 1.635, 14.6], [1.358, 2.384, 17.846], [10.077, 5.595, 19.45], [8.522, 4.24, 13.639], [4.515, 8.343, 18.421], [3.923, 7.399, 14.315], [1.204, 4.096, 20.174], [9.923, 0.305, 14.386], [8.637, 2.126, 14.061]]}, "structure_after_r2SCAN": {"cell_angstrom": [10.5, 10.5, 29.0], "elements": "Si O Si O O Si Si O Si O O O O Si O Si O O O O Si O Si O O Si Si Si O O O O Si O O Si O O O Si O O O Si O Si O O O O O O O Si Si O O O O O O O Si Si Si O Si O O Si O O O Hf O O O Hf Hf O Hf O O O O O O O O O O Hf O O O Hf O O O Hf O O O O O Hf O O O Hf O Hf O Hf Hf O Hf O O O O O Hf Hf O Hf Hf O O O Hf O Hf Hf O O Hf O O O Hf O Hf Hf O Pa O O O O Lu Lu O Pa Lu Pa O O O O O Pa O O O O O Lu", "tags": "000011000110111111111010000111101010110101001101010011001110000000001100122111212212122122211111112122112221221221221211122211112212211221222111111111111111111111111111", "positions_angstrom": [[4.75, 7.036, 8.477], [2.42, 5.132, 5.731], [0.911, 1.338, 5.996], [9.968, 1.146, 5.227], [6.882, 2.877, 11.684], [7.232, 5.582, 9.107], [4.015, 5.354, 6.108], [6.361, 6.863, 8.687], [9.177, 10.267, 5.66], [10.139, 7.477, 9.543], [8.184, 5.368, 18.662], [8.077, 5.046, 7.829], [2.263, 3.508, 12.907], [4.231, 0.621, 10.825], [6.172, 4.579, 9.87], [2.378, 7.463, 13.614], [2.471, 4.314, 10.334], [6.634, 5.406, 12.474], [2.459, 7.559, 11.96], [1.912, 8.8, 9.526], [1.545, 4.835, 9.118], [4.184, 5.686, 7.717], [2.993, 8.329, 10.659], [8.884, 2.545, 7.941], [4.571, 6.675, 5.32], [6.017, 2.934, 6.083], [1.333, 4.062, 6.324], [7.018, 1.353, 11.167], [1.576, 8.692, 14.256], [5.414, 3.905, 17.576], [3.621, 9.709, 11.213], [9.097, 10.41, 7.3], [9.826, 6.099, 10.388], [2.568, 8.235, 5.339], [3.288, 1.902, 11.084], [8.727, 3.839, 6.968], [0.706, 0.118, 11.852], [7.067, 1.235, 9.561], [7.56, 3.459, 5.879], [7.288, 4.986, 13.927], [10.188, 4.301, 6.331], [5.657, 0.609, 11.671], [1.618, 2.688, 5.49], [0.97, 7.788, 8.692], [1.822, 6.379, 8.713], [9.995, 1.031, 11.344], [4.386, 8.223, 7.416], [10.238, 2.413, 12.173], [6.209, 0.022, 7.335], [9.839, 0.905, 9.75], [0.701, 8.116, 7.158], [10.209, 9.089, 5.139], [-0.013, 4.822, 9.556], [3.091, 3.441, 11.525], [6.171, 10.5, 5.705], [0.667, 1.459, 7.595], [8.232, 5.963, 10.284], [4.527, 4.112, 11.943], [4.127, 7.411, 9.92], [5.818, 1.536, 5.244], [7.659, 10.104, 5.13], [1.819, 3.884, 7.846], [4.148, 8.184, 5.794], [5.887, 1.155, 8.445], [1.2, 8.951, 5.853], [4.926, 4.071, 5.691], [9.696, 1.158, 8.185], [5.078, 9.391, 5.204], [10.314, 5.991, 11.879], [6.086, 4.286, 11.458], [1.77, 10.483, 5.865], [5.759, 2.565, 7.654], [1.894, 0.459, 15.71], [4.422, 1.904, 23.224], [0.421, 8.908, 21.636], [6.416, 6.427, 17.168], [3.995, 9.362, 16.223], [5.851, 8.932, 19.427], [7.088, 7.154, 22.122], [0.222, 2.773, 14.799], [4.424, 5.402, 23.223], [3.278, 0.154, 23.646], [9.927, 7.214, 19.391], [5.72, 7.152, 23.594], [1.613, 8.904, 17.77], [0.424, 5.406, 21.636], [5.672, 8.906, 21.638], [9.659, 2.942, 18.802], [0.469, 3.654, 23.591], [8.198, 1.904, 21.833], [8.2, 5.404, 21.831], [5.031, 7.558, 16.207], [1.957, 7.453, 20.03], [9.759, 0.054, 19.444], [1.77, 0.118, 19.954], [10.041, 2.802, 16.694], [3.117, 3.567, 15.781], [7.139, 9.132, 17.924], [8.528, 3.654, 23.644], [8.434, 6.35, 16.714], [5.669, 1.905, 21.637], [3.28, 7.155, 23.645], [3.567, 6.129, 16.472], [6.194, 8.78, 14.999], [0.418, 1.903, 21.633], [9.673, 1.903, 23.221], [3.277, 3.655, 23.649], [9.856, 4.843, 16.854], [5.719, 3.653, 23.594], [9.676, 8.903, 23.224], [6.804, 1.65, 17.856], [9.673, 5.403, 23.221], [0.472, 0.155, 23.593], [5.6, 1.837, 19.489], [1.836, 3.654, 22.12], [2.95, 8.905, 21.834], [6.188, 2.694, 16.132], [5.672, 5.404, 21.636], [4.56, 0.728, 9.244], [6.924, 0.23, 20.012], [6.564, 3.595, 19.995], [8.53, 0.156, 23.648], [4.424, 8.904, 23.223], [7.086, 0.154, 22.123], [6.646, 7.143, 20.016], [0.492, 8.928, 19.549], [6.122, 5.39, 19.112], [9.459, 7.961, 16.624], [2.947, 1.905, 21.835], [2.951, 5.403, 21.834], [3.191, 0.457, 17.447], [5.72, 0.156, 23.595], [1.836, 0.153, 22.119], [2.723, 7.133, 18.261], [1.473, 5.526, 18.077], [8.198, 8.904, 21.84], [1.838, 7.154, 22.12], [3.996, 5.485, 19.078], [8.529, 7.151, 23.648], [0.471, 7.155, 23.592], [7.086, 3.654, 22.12], [4.567, -0.061, 18.906], [8.178, 0.232, 18.193], [0.673, 1.801, 19.54], [5.979, 4.273, 14.695], [1.423, 1.035, 13.747], [8.369, 0.743, 11.85], [7.846, 6.188, 14.818], [3.551, 0.82, 13.518], [3.741, 2.189, 18.789], [0.26, 9.394, 15.866], [3.666, 4.964, 14.37], [1.77, 5.969, 13.956], [5.032, -0.172, 14.532], [0.233, 4.49, 13.24], [3.16, 4.016, 17.766], [4.611, 1.314, 16.245], [8.168, 2.859, 15.949], [9.528, 0.697, 16.803], [6.596, 1.32, 14.501], [1.451, 2.073, 17.665], [10.184, 5.169, 19.314], [8.558, 4.046, 13.579], [4.557, 7.908, 18.237], [3.953, 7.295, 14.175], [1.467, 3.633, 19.978], [10.066, 0.248, 14.236], [8.644, 1.912, 13.988]]}, "run_times": ["melt and quench of 2 cells with the learned potential PET-MAD, 64 runs (168 atoms): 2,762 to 5,632 s each on 4 vCPUs (AMD EPYC, Intel Xeon).", "r²SCAN relaxation, 128 runs (168 atoms): 359 to 2,607 s each on 16 vCPUs (AMD EPYC, Intel Xeon).", "HSE06 single point, 4 runs (168 atoms): 468 to 1,078 s each on 16 vCPUs (AMD EPYC, Intel Xeon)."]}